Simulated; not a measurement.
{"molecule": "Rh(thd)", "what": "The cross section and rate for the ionisation of (2,2,6,6-tetramethyl-3,5-heptanedionato)rhodium by electrons, with its polarisability, in the gas", "formula": "C11H19O2Rh", "ligands": {"thd": "2,2,6,6-tetramethyl-3,5-heptanedionato"}, "about": "Each species is calculated as one molecule in vacuum, in its lowest form found. Molecules are chosen to fill series, and some have never been made.", "series": ["The ions of M(thd), in the gas", "The ions of RhX, in the gas", "The ions of Rh(thd)(CO)ₙ, in the gas"], "method": {"structure": "The lowest form found of the neutral, a singlet, from starts that the learned potential OrbMol-v2 proposed. It was relaxed in ωB97X-D3(BJ), in PySCF.", "cross_section": "The binary-encounter-Bethe (BEB) model of Kim and Rudd (Phys. Rev. A 50, 3954), a formula with no fitted constant, on the binding and kinetic energies of Hartree–Fock orbitals from PySCF 2.15.1. Those are in def2-TZVP. The level with the largest share (91%) of the orbital that ωB97X-D3(BJ)'s ion lacks is moved to ωB97M-V's vertical ionisation energy, as is any that lies above that, and the others keep Hartree–Fock's energies, which are often too deep. The rates depend strongly on those levels, so they're rougher than the peak. It's the total over all the ions that a collision gives, but leaves out excitation followed by autoionisation. Orbitals of like energies are listed together. Atoms beyond Ne have that basis uncontracted, and SBKJC core potentials, after Huo and Kim (Chem. Phys. Lett. 319, 576). Ionisation from those cores is left out.", "on_G₀W₀'s_levels": "The same sum, on ωB97X-D3(BJ)'s orbitals in that basis, with their binding energies from PySCF's G₀W₀ (density-fitted, by analytic continuation), and with no level moved. Each estimates a band of the photoelectron spectrum, without spin–orbit coupling, though beyond about 20 eV a real band often breaks up into satellites. Levels that DFT puts deeper than 40 eV only keep DFT's energies, and are marked so. A level's make-up is Löwdin's, in the free atoms' orbitals. Each spin has levels of its own, which only roughly stand for the ion's multiplets.", "dipole_and_polarisability": "ωB97M-V without its VV10 term, in PySCF, with all electrons in x2c-TZVPPall and diffuse functions. The polarisability is the electronic part alone, from the dipole in small static fields."}, "checks_against_measurements": ["On 1 measured peak cross section of a transition metal's compound, BEB on Hartree–Fock's levels is off by 0.30 Å² (2.0%), but that is too few to judge. BEB on G₀W₀'s levels is off by 9.7%.", "The rates, and the cross sections away from the peak, aren't checked.", "On 23 measured first photoelectron bands of transition metals' compounds (mostly closed shells), G₀W₀ is off by a mean of 0.25 eV (2.6%) and at most 0.7 eV, which passes the limit of 5% that was set beforehand. Their deeper levels aren't checked.", "On 16 measured polarisabilities (of hydrides, halides, three metallocenes and OsO4), ωB97M-V is off by a mean of 0.31 Å³ (3.6%), which passes the limit of 6% that was set beforehand, as do its trends. It had no case like this one, so this counts as unchecked."], "doubts": ["Some of these results are doubtful; see the notes after them."], "vertical_ionisation_energy_eV": {"ωB97M-V": 6.94, "PBE0-D3(BJ)": 6.74, "r²SCAN-D4": 6.59, "B2GP-PLYP-D3(BJ)": 6.81}, "Hartree–Fock_orbitals_[binding_eV,kinetic_eV,electrons]": [[8.5, 46.7, 2], [9.0, 71.2, 2, "moved to the ionisation energy"], [9.6, 72.0, 2], [10.1, 67.2, 2], [10.2, 78.0, 2], [11.4, 52.1, 2], [12.2, 49.5, 2], [12.6, 36.7, 8], [13.8, 29.3, 2], [13.8, 35.5, 6], [14.1, 33.0, 2], [14.1, 43.9, 2], [14.5, 30.8, 2], [14.7, 35.6, 2], [15.3, 35.1, 4], [15.5, 34.2, 2], [15.8, 28.3, 2], [16.3, 27.9, 6], [17.2, 35.4, 2], [18.1, 48.3, 2], [18.2, 34.0, 2], [19.1, 51.9, 2], [19.6, 41.8, 2], [21.8, 38.8, 2], [23.7, 45.1, 2], [25.2, 35.0, 8], [27.5, 42.4, 2], [29.9, 37.4, 4], [37.0, 70.0, 4], [61.8, 64.7, 4], [64.0, 64.9, 2], [99.8, 43.0, 2], [305.7, 435.9, 22], [558.7, 794.4, 4]], "BEB_cross_section_Å²": {"8 eV": 0.184, "10 eV": 0.798, "12 eV": 1.89, "15 eV": 4.81, "20 eV": 12.1, "30 eV": 23.3, "50 eV": 33.1, "70 eV": 35.6, "100 eV": 35.2, "200 eV": 28.6, "500 eV": 17.1, "1000 eV": 10.4}, "its_peak": {"eV": 79, "Å²": 35.8}, "BEB_rate_coefficient_for_Maxwellian_electrons_m³_per_s": {"kT = 2 eV": {"value": 1.2e-15, "with_the_methods'_highest_and_lowest_ionisation_energies": [1.2e-15, 1.4e-15]}, "kT = 3 eV": {"value": 7.8e-15, "with_the_methods'_highest_and_lowest_ionisation_energies": [7.8e-15, 8.3e-15]}, "kT = 5 eV": {"value": 4.6e-14, "with_the_methods'_highest_and_lowest_ionisation_energies": [4.6e-14, 4.8e-14]}, "kT = 10 eV": {"value": 2.4e-13, "with_the_methods'_highest_and_lowest_ionisation_energies": [2.4e-13, 2.4e-13]}}, "on_G₀W₀'s_levels": {"G₀W₀_levels_[binding_eV,kinetic_eV,electrons,make-up]": [[7.2, 68.7, 2, "78% Rh 4d"], [7.5, 69.7, 4, "76% Rh 4d"], [8.1, 77.4, 2, "86% Rh 4d"], [8.7, 48.1, 2, "51% C 2p, 31% Rh 4d"], [10.1, 54.3, 2, "49% C 2p, 30% O 2p"], [10.7, 54.7, 2, "42% O 2p, 32% C 2p"], [11.7, 37.0, 8, "71% C 2p, 21% H 1s"], [12.6, 38.3, 2, "54% C 2p, 28% H 1s"], [12.7, 46.3, 2, "38% C 2p, 36% O 2p"], [12.9, 35.0, 4, "48% C 2p, 32% H 1s"], [13.0, 29.5, 2, "57% C 2p, 41% H 1s"], [13.1, 33.3, 2, "53% C 2p, 31% H 1s"], [13.6, 30.1, 2, "59% C 2p, 35% H 1s"], [13.6, 34.3, 2, "49% C 2p, 29% H 1s"], [14.1, 35.8, 4, "50% C 2p, 24% H 1s"], [14.2, 33.5, 2, "52% C 2p, 24% O 2p"], [14.9, 28.6, 4, "66% C 2p, 26% H 1s"], [15.1, 29.2, 4, "66% C 2p, 20% H 1s"], [15.7, 35.4, 2, "58% C 2p"], [16.1, 50.8, 2, "41% O 2p, 38% C 2p"], [16.5, 32.2, 2, "60% C 2p"], [16.9, 52.4, 2, "42% O 2p, 22% C 2p"], [17.5, 42.3, 2, "48% C 2p, 23% C 2s"], [19.2, 39.4, 2, "42% C 2p, 27% C 2s"], [20.7, 45.9, 2, "39% C 2p, 32% C 2s"], [22.2, 35.9, 8, "47% C 2s, 32% H 1s"], [23.4, 43.2, 2, "50% C 2s, 33% C 2p"], [25.6, 38.3, 4, "61% C 2s"], [31.2, 70.9, 4, "57% O 2s"], [54.7, 65.1, 4, "100% Rh 4p", "DFT's"], [55.7, 65.2, 2, "99% Rh 4p", "DFT's"], [88.3, 43.7, 2, "99% Rh 4s", "DFT's"], [279.8, 435.5, 22, "99% C 1s", "DFT's"], [523.0, 793.8, 4, "100% O 1s", "DFT's"]], "BEB_cross_section_Å²": {"8 eV": 0.288, "10 eV": 1.64, "12 eV": 3.4, "15 eV": 7.82, "20 eV": 16.9, "30 eV": 29.6, "50 eV": 39.9, "70 eV": 42.2, "100 eV": 41.1, "200 eV": 32.9, "500 eV": 19.4, "1000 eV": 11.8}, "its_peak": {"eV": 74, "Å²": 42.2}, "BEB_rate_coefficient_for_Maxwellian_electrons_m³_per_s": {"kT = 2 eV": 2.1e-15, "kT = 3 eV": 1.2e-14, "kT = 5 eV": 6.6e-14, "kT = 10 eV": 3.1e-13}, "agreement": "Its first level, at 7.16 eV, is 3% above ωB97M-V's vertical ionisation energy without its spin–orbit shift. Its peak is 18% above that on Hartree–Fock's levels, and its rate at kT = 3 eV is 59% above theirs."}, "in_ωB97M-V": {"dipole_moment_D": 0.46, "mean_polarisability_Å³": 26.6}, "atoms_in_ωB97X-D3(BJ)_Å": "Rh 0.000 0.000 0.000; C 1.477 -4.360 -2.896; C 1.059 -3.843 -1.515; C -0.225 -4.570 -1.073; C 2.189 -4.126 -0.507; C 0.774 -2.329 -1.479; O 0.415 -1.911 -0.331; C 0.916 -1.537 -2.637; C 0.700 -0.151 -2.774; C 0.910 0.553 -4.129; C 1.996 1.627 -3.931; C 1.339 -0.393 -5.257; C -0.421 1.226 -4.516; O 0.331 0.641 -1.847; H 1.658 -5.445 -2.838; H 2.407 -3.886 -3.247; H 0.693 -4.193 -3.651; H -1.051 -4.370 -1.775; H -0.052 -5.658 -1.048; H -0.537 -4.241 -0.072; H 2.401 -5.207 -0.474; H 1.907 -3.792 0.501; H 3.114 -3.603 -0.798; H 1.230 -2.059 -3.532; H 2.955 1.167 -3.640; H 2.154 2.182 -4.870; H 1.704 2.339 -3.146; H 2.301 -0.882 -5.037; H 1.463 0.184 -6.187; H 0.586 -1.173 -5.446; H -0.303 1.774 -5.465; H -0.742 1.934 -3.739; H -1.216 0.475 -4.650", "notes_on_the_results": {"doubts": ["The triplet of Rh(thd) lies too close to its singlet to be sure of its spin.", "In ωB97M-V, Rh(thd) is a mixture of spins (⟨S²⟩ is 0.38, against 0.00 for a pure singlet), and no energy is corrected for that."]}, "run_times": ["ωB97X-D3(BJ) relaxations of a neutral species, with its vibrations, and its single points in four functionals and with spin–orbit coupling, and its ions at that structure, its Hartree–Fock orbitals and its dipole in small fields, in PySCF (33 atoms): 9,774 s on 16 vCPUs (AMD EPYC).", "ωB97X-D3(BJ) single points of a neutral and its cation, with the neutral's Hartree–Fock orbitals and G0W0 levels, in PySCF (33 atoms): 2,089 s on 32 vCPUs (AMD EPYC)."]}